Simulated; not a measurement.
{"formula": "Nb5Ge3", "space_group": "I4/mcm", "property": "surface energy and work function", "of": {"face": "(1 1 0)", "termination": "half a plane of Ge, with 2 Nb at 1.05 Å beneath it as cut"}, "method": {"name": "r²SCAN on a slab", "program": "dft", "known_error": "In our r²SCAN tests, work functions were 0.2 eV too low on average and up to 0.7 (37 faces of 16 crystals), and five elements' mean surface energies within 21% of measurement; compounds' are untested."}, "notes": ["The surface stress is rough: in our test on one face of a metal, it went from 0.8 to 1.9 N/m with the mesh and the thickness.", "The cut leaves half of one plane on each side, and a face that ends in a whole plane can have very different values.", "The cut breaks 32.4 Nb–Ge (2.70 to 2.71 Å), 21.6 Nb–Nb (3.32 to 3.38 Å) and 2.7 Ge–Ge (2.57 Å) bonds per nm², for the two new faces together.", "The slab is bare and stoichiometric. A learned potential (PET-OMat) chose its cut and starting positions, from which r²SCAN relaxed it. A reconstruction may have been missed, and no other thickness was tried."], "caution": "The crystal's structure or ground state is in some doubt; see the notes after the results.", "structure": {"cell": {"a": 10.188, "c": 5.138}, "sites": [["Nb", "4b", 0, 0.5, 0.25], ["Nb", "16k", 0.0758, 0.2222, 0], ["Ge", "4a", 0, 0, 0.25], ["Ge", "8h", 0.1654, 0.6654, 0]], "relaxed_in": "r²SCAN", "starting_structure": "a calculated one from the Materials Project", "slab": {"atoms": 64, "thickness_A": 14.4, "surface_cell": {"a": 7.65, "b": 10.28, "gamma": 109.6}}}, "values": {"surface_energy_J_per_m2": 2.21, "work_function_eV": 4.49, "tensile_surface_stress_averaged_over_directions_N_per_m": 3.3, "outer_atoms_move_out_from_slab_middle_A": {"Ge": -0.09}}, "ground_state": {"method": "r²SCAN", "program": "dft", "energy_above_hull_meV_per_atom": 13, "magnetic_order": "none"}, "notes_on_the_results": {"notes": ["Another cut of this face gives 2.31 J/m², as the mean of its two sides.", "The remaining notes are on the crystal's structure and ground state.", "The crystal lies 13 meV per atom above another structure of this formula, one from Alexandria in space group I4/mcm too but with its atoms arranged differently."]}, "run_times": {"this_property": ["The learned potential PET-OMat, first guess at the structure, which DFT may not use (16 atoms): 10 s on 4 vCPUs (AMD EPYC).", "The learned potential PET-OMat, screening and relaxations of candidate slabs, 3 runs (at most 112 atoms): from 67 s (1 face) to 2.5 min (12 faces) on 16 vCPUs (AMD EPYC), summing to 5.0 min.", "r²SCAN relaxation in a fixed cell, 4 runs (cell with vacuum): from 56 s (48 atoms, 25 k-points, 6 steps) to 1.8 min (64 atoms, 20 k-points, 6 steps) on 16 vCPUs (AMD EPYC), summing to 4.8 min.", "r²SCAN single point, 7 runs: from 44 s (16 atoms, 1,089 k-points) to 4.1 min (32 atoms, 432 k-points) on 16 vCPUs (AMD EPYC), summing to 11 min.", "r²SCAN single point (16 atoms, 960 k-points): 1.9 min on 4 vCPUs (AMD EPYC 9R45).", "Together these used 5.6 vCPU-hours.", "These runs were for 4 cuts of its faces together."]}}